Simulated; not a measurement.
{"formula": "Ba3SrTi4O12", "space_group": "I4mm", "property": "point defect", "of": {"defect": "O vacancy", "site": ["O", "8c", 0.2466, 0.2466, 0.4848]}, "method": {"name": "HSE06 supercell at one k-point, with the atoms relaxed from where r²SCAN left them after a search in PBEsol, and corrected for its size, with r²SCAN's changes of energy in a larger supercell of 160 atoms", "program": "VASP 6.6.1, with our DFT code for the band gap and the permittivities, and pydefect 0.10.1 for the correction", "known_error": "Seven anion vacancies' levels were 0.5 eV from measured ones on average; those tests had no larger supercell and no relaxation in the hybrid."}, "notes": ["An element's sites are numbered in the order in which the structure lists them.", "In such a compound of Ti, HSE06's gap may be too wide as well as too narrow, and the levels' depths err with it.", "The remaining notes are on the crystal's structure and ground state.", "The gap in r²SCAN is typically 20 to 30% too narrow, by our tests."], "caution": "Some of these results are doubtful; see the notes after them.", "values": {"host_band_gap_eV": 3.47, "stable_charges": [2, 1, 0], "further_charges_may_be_stable": true, "transition_levels": [{"charges": "+2/+1", "above_valence_band_eV": 3.38, "below_conduction_band_eV": 0.09}, {"charges": "+1/0", "above_valence_band_eV": null, "below_conduction_band_eV": null}]}, "structure": {"cell": {"a": 7.912, "c": 8.123}, "sites": [["Ba", "2a", 0, 0, 0], ["Ba", "4b", 0, 0.5, 0.0006], ["Sr", "2a", 0, 0, 0.5089], ["Ti", "8c", 0.2492, 0.2492, 0.2591], ["O", "8c", 0.2466, 0.2466, 0.4848], ["O", "8d", 0.2476, 0, 0.7399], ["O", "8d", 0.2492, 0, 0.2408]], "relaxed_in": "r²SCAN", "starting_structure": "an ordered model of a disordered alloy, made by putting other elements into a structure from the Materials Project or the Crystallography Open Database and relaxing it with the learned potential PET-OMat"}, "ground_state": {"method": "r²SCAN", "program": "our DFT code", "energy_above_hull_meV_per_atom": 6, "magnetic_order": "none"}, "notes_on_the_results": {"notes": ["By its imaginary polar vibration the perfect crystal would distort at 0 K, and these numbers are for the undistorted form.", "Charges from +2 to 0 were calculated, in a supercell of 80 atoms whose images lie 11.2 Å apart. There, at one mean-value k-point, away from Γ, VASP relaxed 18 defect structures with PBEsol, and then, with r²SCAN, the best at each charge that the defect held. A relaxation stops, often at its first step in the second functional, once it is predicted to gain under 4 meV more in the first or 8 meV in the second, and that gain is counted. One that runs out of steps may have up to 50 meV left. The size correction (after Kumagai and Oba) uses a static permittivity taken as 26 to over 200 by axis. In our DFT code's perturbation theory with r²SCAN a polar vibration is imaginary, at 106i cm⁻¹, so the crystal has no static permittivity of its own, and that vibration is taken as real and very soft. Each of three sites of O had its own search through the charges. The numbers here are for the site O1, on which the defect costs least in r²SCAN, to within 0.1 eV, in mid-gap.", "VASP then relaxed the perfect cell and two of the defect's structures in HSE06, on the same lattice. The perfect cell's atoms moved by up to 0.04 Å, which gained 0.13 eV, and the defect's structures were given the same moves beforehand. The valence-band top is the perfect cell's highest level, moved by r²SCAN's step from its k-point to the true top. The gap of 3.47 eV is HSE06's by our DFT code on r²SCAN's structure, plus the 0.15 eV by which relaxing widened it at the cell's k-point.", "With r²SCAN, VASP also relaxed the states that are stable or nearly so in a larger supercell, of 160 atoms whose images lie 13.8 Å apart, and corrected them likewise. That changed their energies by 0.00 eV at +2 and +0.08 eV at +1. HSE06 wasn't run in that cell, and its energies at those charges are given the same changes.", "As the Fermi level rises through the gap, the defect's charge goes from +2 to +1, then 0. (+2/+1) lies 3.38 eV above the valence-band top and 0.09 eV below the conduction-band bottom. (+1/0) isn't settled: at a charge of 0, a further electron may well be held like the one before it, but this method can't show by how much. It isn't known whether the defect can turn negative.", "Counting from the valence-band top, the study from r²SCAN's energies, in HSE06's gap of 3.32 eV on r²SCAN's structure, has (+2/+1) at 3.26 eV; (+1/0) not settled. That study's energy at a charge of +1 isn't plain r²SCAN's, whose self-interaction tends to spread a carrier. The trapped electron's energy is taken from its orbital, as calculated in the same structure without that carrier.", "At a charge of +2, its nearest Ti (at first 1.79 Å away) moves about 0.4 Å outwards. At a charge of +1, with one unpaired electron and 74% of the atoms' spin on one Ti, its nearest Ti (at first 1.79 Å away) moves about 0.4 Å outwards.", "The defect's own relaxation in HSE06 gained 0.08 eV at +2 and 0.14 eV at +1.", "The levels on the other sites are only for information, and are from r²SCAN's energies in the first supercell, counted from HSE06's valence-band top. On O2 it costs 0.06 eV more in mid-gap, and has (+2/+1) shallow, under 0.01 eV from the conduction-band bottom by a hydrogen-like model; (+1/0) shallow, under 0.01 eV from the conduction-band bottom by a hydrogen-like model. On O3 it costs 0.08 eV more in mid-gap, and has (+2/+1) at 3.27 eV; (+1/0) not settled. So a lower state on another site may have been missed."]}, "run_times": {"this_property": ["Our DFT code, r²SCAN single point (20 atoms, 32 k-points): 7 s on 4 vCPUs (AMD EPYC).", "Our DFT code, HSE06 single point (20 atoms, 32 k-points): 40 s on 16 vCPUs (AMD EPYC).", "Our DFT code, r²SCAN single point with band energies (20 atoms, 5×5×5 k-mesh, bands at 4 k-points): 14 s on 4 vCPUs (AMD EPYC).", "Our DFT code, r²SCAN DFPT Γ-point phonons, permittivity and Born charges with their ground state (20 atoms, 4×4×4 k-mesh, further k-points of its own for the field's response): 53 s on 16 vCPUs (AMD EPYC).", "pydefect, finite-size charge corrections, 29 runs: 2 to 12 s each on 4 vCPUs, summing to 1.9 min.", "Its runs, timed or not, include those on the perfect crystal, and the semilocal search for the defect's structures."]}}